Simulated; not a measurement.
{"material": "amorphous SiO₂/largely crystalline HfO₂ with an oxide layer of 75% Ca and 25% Sn", "family": "dipole layers between amorphous silica and largely crystalline hafnia", "design": {"dopant": "Sn", "codopant": "Ca", "share": 75}, "added_cations_1e14_per_cm2": {"Ca": 5.44, "Sn": 1.81}, "method": "Learned potentials made this structure. NEP89 quenched the two films, and PET-MAD relaxed them, and then, with every mass set to 25 u, melted the middle of the stack at 5000 K, held it at 3200 K for 4.5 ps, cooled it to 1400 K in 9 ps and then to 100 K, and relaxed it. r²SCAN at 500 eV (PAW, Γ point, dipole correction) then relaxed it for up to 12 steps, towards 0.12 eV/Å. Atoms tagged 0 stayed where the potentials put them, and those tagged 2 moved as one body. The undoped stacks' and crystalline oxides' values were calculated beforehand in the DFT code, with the same PAW files. A threshold shift is the vacuum step of a blank, which is the same stack with a layer of HfO₂, less this stack's.", "check_against_measurements": "This method missed its check: for six elements, differences between mean shifts were 0.32 V off, where 0.25 was allowed and predicting no change gives 0.44. That supports a large change's direction, and not its size. The other quantities are unchecked. No measured shift was compared for Ca. No measured shift was compared for Sn.", "limits": "There is no silicon channel, gate metal or fixed charge, and the layer was put at the interface by hand. The potentials have no explicit long-range electrostatics. PET-MAD's energies favour large dipoles more than r²SCAN's do, so it probably exaggerates differences between layers. The slab's free faces can set its gap. The melt's height is fixed by an assumed volume for each oxide, which the added thickness mostly repeats.", "note": "This is one small glass. Its step scatters from glass to glass by 0.6 to 1.2 V, depending on the layer, so only the mean of many is a prediction. A state's shares are as the DFT code divides it among the atoms, and another division would give other shares.", "zero_of_the_shifts": "The blank only adds HfO₂ to HfO₂, which should shift nothing, yet its vacuum step lies 0.26 ± 0.05 V from that of the stack with no layer, for an unknown cause. So the zero of these shifts is unsure by about that much, and those from the blank were mostly more negative than the measured ones.", "threshold_shift_of_all_cells_V": {"mean": -0.666, "standard_error": 0.08, "cells": 123, "mean_from_the_stack_with_no_layer": -0.394}, "r2SCAN": {"vacuum_step_hafnia_less_silica_eV": -0.791, "slab_gap_eV": 3.884, "highest_filled_state_shares": {"O": 0.93, "Si": 0.02, "Hf": 0.04, "Ca": 0.02, "Sn": 0.0}, "lowest_empty_state_shares": {"O": 0.6, "Si": 0.06, "Hf": 0.05, "Ca": 0.05, "Sn": 0.23}, "threshold_shift_V": -1.114, "largest_force_left_eV_per_angstrom": 0.054, "dopants": {"Ca": {"effective_coordination_number": 5.54, "oxygen_bond_angstrom": 2.364, "share_of_its_oxygens_on_Si": 0.3, "share_of_its_oxygens_on_Hf": 0.73}, "Sn": {"effective_coordination_number": 5.33, "oxygen_bond_angstrom": 2.03, "share_of_its_oxygens_on_Si": 0.6, "share_of_its_oxygens_on_Hf": 0.4}}, "Si_O_Si_bridges": 43, "oxygens_on_one_Si": 10, "O_O_bonds": 0}, "structure_from_the_learned_potentials": {"cell_angstrom": [10.5, 10.5, 29.0], "elements": "O O O O O Si O Si O O O O Si O Si O Si O Si O O O O Si O Si Si Si O Si O O O Si O Si Si O Si Si O O Si O O Si O Si O O O O O O O Si Si O O O O Si O O O O O O Si O O Si O Hf O O O O Hf Hf O O Hf O O Hf O O Hf O Hf O O O O O Hf O Hf O O O O O O O Hf O O O Hf Hf Hf O O Hf O Hf Hf O O O Hf Hf Hf O O O O O O Hf Hf Hf O O Hf O O O O O O Hf Ca Ca Ca O O O O O Sn Ca O Ca O O Ca O O Sn", "tags": "000101110101011001100000000101101110000000101101110011000101111110111101122221211211221121212222121122221221211221121212221111222112111211111212111111111111111111", "positions_angstrom": [[1.98, 3.914, 8.254], [7.871, 2.614, 8.371], [5.545, 5.747, 6.875], [4.974, 7.742, 10.616], [4.013, 0.08, 6.295], [2.397, 2.35, 11.561], [3.315, 6.037, 9.847], [10.406, 4.227, 11.678], [9.98, 6.447, 5.494], [6.216, 1.841, 12.804], [4.756, 4.007, 8.643], [4.626, 1.984, 15.071], [0.583, 4.335, 8.983], [6.944, 9.4, 10.414], [5.002, 8.242, 13.698], [0.914, 9.46, 9.233], [7.845, 2.907, 6.756], [3.17, 3.411, 10.634], [2.206, 10.273, 9.776], [8.814, 4.104, 6.235], [8.344, 1.584, 5.921], [6.611, 7.559, 8.553], [1.002, 4.284, 5.84], [5.262, 9.753, 6.911], [1.362, 9.98, 6.719], [8.335, 0.04, 6.443], [10.143, 5.045, 6.334], [7.853, 1.549, 12.428], [5.351, 8.254, 6.288], [5.599, 5.258, 12.761], [8.798, 2.361, 13.4], [2.798, 0.661, 8.547], [6.906, 7.762, 17.521], [7.386, 9.141, 11.966], [0.948, 2.956, 12.086], [9.176, 7.733, 6.132], [5.084, 4.227, 7.074], [10.095, 8.07, 7.429], [2.203, 3.553, 6.665], [0.196, 9.522, 7.784], [6.27, 3.27, 6.506], [4.989, 9.603, 8.498], [4.868, 2.406, 13.487], [9.394, 0.018, 7.698], [8.075, 1.704, 10.781], [4.112, 4.609, 10.032], [2.123, 1.965, 6.36], [3.352, 7.446, 10.738], [8.149, 10.436, 12.57], [5.248, 4.896, 11.209], [6.756, 10.362, 6.783], [8.835, 9.25, 5.514], [2.396, 7.096, 12.014], [6.02, 9.099, 12.836], [10.26, 2.956, 9.156], [2.582, 0.539, 6.948], [6.294, 7.138, 7.005], [2.965, 8.984, 10.336], [7.734, 7.048, 6.324], [8.222, 7.773, 12.101], [10.351, 7.313, 14.173], [6.558, 7.569, 15.917], [7.148, 5.202, 13.221], [7.873, 7.88, 15.042], [2.018, 0.892, 10.942], [10.331, 5.324, 7.936], [3.439, 2.008, 12.788], [0.736, 4.979, 10.466], [8.728, 2.795, 9.778], [4.933, 4.041, 13.666], [3.7, 4.014, 6.257], [5.84, 8.608, 9.533], [0.047, 10.28, 18.118], [1.942, 7.219, 21.979], [5.44, 0.536, 23.506], [0.192, 0.85, 21.68], [5.439, 3.343, 23.444], [1.942, 2.187, 19.878], [8.943, 1.969, 21.974], [1.864, 0.902, 18.244], [1.888, 7.465, 19.759], [1.94, 0.537, 23.501], [3.713, 3.585, 19.391], [1.96, 9.956, 19.699], [5.444, 8.596, 23.452], [5.443, 7.22, 21.983], [5.376, 4.729, 19.507], [10.451, 7.645, 17.619], [3.693, 9.885, 23.078], [9.166, 4.863, 19.488], [0.194, 9.887, 23.076], [8.891, 2.276, 19.803], [3.692, 0.851, 21.686], [8.942, 5.784, 23.504], [5.437, 5.783, 23.506], [7.196, 8.628, 21.501], [3.144, 3.047, 16.068], [0.192, 6.103, 21.684], [5.345, 6.076, 18.003], [7.277, 5.122, 17.881], [1.94, 5.783, 23.5], [3.692, 6.104, 21.684], [1.938, 3.344, 23.439], [7.191, 6.104, 21.691], [0.276, 2.362, 17.896], [3.685, 3.373, 21.489], [0.189, 4.632, 23.068], [2.023, 1.388, 16.132], [0.192, 8.624, 21.498], [0.175, 5.043, 17.247], [9.0, 1.233, 17.788], [3.688, 4.633, 23.07], [5.441, 1.969, 21.977], [7.322, 2.514, 17.59], [5.943, 6.075, 15.926], [7.193, 9.886, 23.082], [5.539, 2.289, 19.839], [1.941, 1.968, 21.97], [7.02, 8.754, 19.414], [1.945, 8.594, 23.448], [8.94, 3.345, 23.442], [0.187, 3.374, 21.485], [0.313, 3.657, 19.389], [0.448, 5.339, 15.147], [0.317, 8.691, 19.373], [8.897, 7.646, 19.704], [7.19, 3.378, 21.491], [7.192, 0.854, 21.692], [8.944, 8.596, 23.456], [5.373, 9.864, 19.584], [1.57, 3.713, 15.016], [7.19, 4.634, 23.075], [7.22, 3.589, 19.358], [3.673, 8.822, 19.306], [5.529, 7.324, 19.805], [8.947, 0.537, 23.503], [9.084, 6.11, 17.934], [8.905, 5.473, 15.466], [2.017, 4.696, 19.373], [8.946, 3.989, 10.939], [7.738, 10.291, 18.396], [3.7, 8.627, 21.496], [5.371, 8.529, 15.297], [8.943, 7.223, 21.984], [7.166, 4.074, 15.629], [3.303, 10.196, 15.462], [5.565, 0.93, 18.073], [1.997, 6.599, 15.249], [3.577, 2.23, 17.903], [1.175, 9.679, 14.563], [4.992, 6.68, 13.263], [10.175, 5.066, 13.047], [1.745, 7.957, 13.718], [2.054, 6.304, 17.724], [3.911, 7.461, 17.824], [9.833, 9.105, 15.824], [3.859, 4.651, 17.314], [9.217, 0.789, 15.919], [0.202, 1.602, 14.477], [3.463, 10.136, 17.691], [3.552, 8.906, 13.617], [8.593, 6.536, 13.605]]}, "structure_after_r2SCAN": {"cell_angstrom": [10.5, 10.5, 29.0], "elements": "O O O O O Si O Si O O O O Si O Si O Si O Si O O O O Si O Si Si Si O Si O O O Si O Si Si O Si Si O O Si O O Si O Si O O O O O O O Si Si O O O O Si O O O O O O Si O O Si O Hf O O O O Hf Hf O O Hf O O Hf O O Hf O Hf O O O O O Hf O Hf O O O O O O O Hf O O O Hf Hf Hf O O Hf O Hf Hf O O O Hf Hf Hf O O O O O O Hf Hf Hf O O Hf O O O O O O Hf Ca Ca Ca O O O O O Sn Ca O Ca O O Ca O O Sn", "tags": "000101110101011001100000000101101110000000101101110011000101111110111101122221211211221121212222121122221221211221121212221111222112111211111212111111111111111111", "positions_angstrom": [[1.98, 3.914, 8.254], [7.871, 2.614, 8.371], [5.545, 5.747, 6.875], [5.016, 7.758, 10.6], [4.013, 0.08, 6.295], [2.418, 2.337, 11.504], [3.377, 6.046, 9.746], [10.405, 4.167, 11.618], [9.98, 6.447, 5.494], [6.254, 1.696, 12.555], [4.756, 4.007, 8.643], [4.81, 1.829, 14.878], [0.583, 4.335, 8.983], [7.018, 9.418, 10.339], [5.126, 8.155, 13.536], [0.914, 9.46, 9.233], [7.845, 2.907, 6.756], [3.149, 3.438, 10.601], [2.221, 10.252, 9.762], [8.814, 4.104, 6.235], [8.344, 1.584, 5.921], [6.611, 7.559, 8.553], [1.002, 4.284, 5.84], [5.262, 9.753, 6.911], [1.362, 9.98, 6.719], [8.335, 0.04, 6.443], [10.143, 5.045, 6.334], [7.919, 1.476, 12.352], [5.351, 8.254, 6.288], [5.712, 5.2, 12.663], [8.736, 2.38, 13.363], [2.798, 0.661, 8.547], [7.148, 7.595, 17.234], [7.555, 9.095, 11.851], [0.94, 2.891, 12.008], [9.176, 7.733, 6.132], [5.084, 4.227, 7.074], [10.095, 8.07, 7.429], [2.203, 3.553, 6.665], [0.196, 9.522, 7.784], [6.27, 3.27, 6.506], [4.989, 9.603, 8.498], [4.989, 2.312, 13.322], [9.394, 0.018, 7.698], [8.205, 1.626, 10.725], [4.121, 4.61, 10.006], [2.123, 1.965, 6.36], [3.404, 7.43, 10.665], [8.299, 10.384, 12.499], [5.295, 4.843, 11.132], [6.756, 10.362, 6.783], [8.835, 9.25, 5.514], [2.447, 7.011, 11.9], [6.211, 8.975, 12.733], [10.26, 2.956, 9.156], [2.582, 0.539, 6.948], [6.294, 7.138, 7.005], [2.989, 8.954, 10.274], [7.734, 7.048, 6.324], [8.427, 7.744, 11.883], [10.501, 7.266, 13.989], [6.715, 7.471, 15.655], [7.278, 5.2, 13.028], [7.974, 7.88, 14.744], [2.052, 0.863, 10.931], [10.331, 5.324, 7.936], [3.495, 2.013, 12.707], [0.74, 4.972, 10.455], [8.743, 2.777, 9.753], [5.126, 3.935, 13.566], [3.7, 4.014, 6.257], [5.873, 8.629, 9.521], [0.219, 10.142, 17.782], [2.143, 7.067, 21.624], [5.64, 0.384, 23.151], [0.392, 0.697, 21.325], [5.639, 3.191, 23.089], [2.129, 2.045, 19.528], [9.143, 1.816, 21.619], [2.029, 0.774, 17.908], [2.091, 7.338, 19.42], [2.14, 0.384, 23.146], [3.904, 3.438, 19.062], [2.14, 9.823, 19.354], [5.644, 8.444, 23.097], [5.644, 7.068, 21.628], [5.557, 4.59, 19.205], [10.646, 7.502, 17.289], [3.893, 9.732, 22.723], [9.324, 4.707, 19.171], [0.394, 9.734, 22.721], [9.079, 2.114, 19.458], [3.892, 0.698, 21.331], [9.143, 5.631, 23.149], [5.638, 5.63, 23.151], [7.396, 8.476, 21.146], [3.3, 2.979, 15.776], [0.392, 5.95, 21.329], [5.536, 5.929, 17.701], [7.44, 4.962, 17.573], [2.141, 5.63, 23.144], [3.892, 5.951, 21.329], [2.139, 3.191, 23.084], [7.392, 5.952, 21.336], [0.451, 2.231, 17.55], [3.886, 3.22, 21.134], [0.39, 4.48, 22.713], [2.173, 1.331, 15.796], [0.392, 8.471, 21.143], [0.362, 4.905, 17.025], [9.17, 1.105, 17.482], [3.888, 4.481, 22.715], [5.641, 1.816, 21.622], [7.508, 2.375, 17.246], [6.14, 5.967, 15.622], [7.394, 9.734, 22.727], [5.73, 2.133, 19.475], [2.141, 1.816, 21.615], [7.207, 8.628, 19.088], [2.146, 8.442, 23.092], [9.141, 3.192, 23.088], [0.387, 3.222, 21.13], [0.495, 3.541, 19.033], [0.6, 5.305, 14.98], [0.51, 8.547, 19.028], [9.092, 7.495, 19.364], [7.39, 3.225, 21.136], [7.392, 0.701, 21.337], [9.144, 8.443, 23.101], [5.565, 9.735, 19.208], [1.716, 3.695, 14.767], [7.39, 4.481, 22.72], [7.398, 3.442, 19.023], [3.859, 8.706, 18.961], [5.744, 7.186, 19.468], [9.147, 0.385, 23.148], [9.225, 5.997, 17.642], [9.045, 5.499, 15.339], [2.215, 4.553, 19.061], [8.928, 3.977, 10.898], [7.931, 10.129, 18.028], [3.901, 8.474, 21.141], [5.483, 8.436, 15.134], [9.144, 7.07, 21.629], [7.416, 3.926, 15.312], [3.483, 10.189, 15.151], [5.749, 0.797, 17.68], [2.171, 6.544, 15.052], [3.746, 2.104, 17.562], [1.32, 9.648, 14.33], [5.044, 6.59, 13.139], [10.198, 4.993, 12.977], [1.881, 7.913, 13.574], [2.266, 6.174, 17.454], [4.121, 7.333, 17.511], [9.973, 9.031, 15.602], [4.046, 4.536, 17.007], [9.372, 0.681, 15.609], [0.352, 1.53, 14.26], [3.624, 10.016, 17.345], [3.701, 8.848, 13.364], [8.735, 6.519, 13.418]]}, "run_times": ["melt and quench of 2 cells with the learned potential PET-MAD, 64 runs (162 atoms): 1,901 to 6,134 s each on 4 vCPUs (AMD EPYC, Intel Xeon).", "r²SCAN relaxation, 128 runs (162 atoms): 123 to 1,045 s each on 16 vCPUs (AMD EPYC, Intel Xeon).", "HSE06 single point, 4 runs (162 atoms): 644 to 1,051 s each on 16 vCPUs (Intel Xeon)."]}